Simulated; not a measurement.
{"formula": "YbMgSn", "space_group": "P-62m", "property": "band gap", "method": {"name": "HSE06, without phonons or spin–orbit coupling, but for the values that name the coupling", "program": "dft", "known_error": "In our tests on two compounds of divalent ytterbium, HSE06's gap without spin–orbit coupling was 0.3 and 0.85 eV narrower than the measured one."}, "notes": ["HSE06's band edges were sought on its k-mesh, at points where the ground state's bands lie at or near their edges, and where its own levels pointed to a narrower gap. So a place that symmetry doesn't fix is usually taken from those bands, and is only rough.", "The change that spin–orbit coupling makes to the gap is from HSE06 made self-consistent with it.", "HSE06 puts ytterbium's filled 4f levels too high, so a gap that starts from them is too narrow, and far too narrow with the coupling.", "Coordinates of k are in the reciprocal axes of the conventional cell.", "The remaining notes are on the crystal's structure and ground state.", "r²SCAN binds trivalent Yb too weakly, by about 0.6 eV for each Yb atom beyond its usual error, and divalent YbCl₂ by 0.4, in our tests against measurement. It also puts Yb's filled 4f levels too high, which narrows the gap of a compound of divalent Yb or closes it."], "caution": "Some of these results are doubtful; see the notes after them.", "values": {"band_gap_eV": 0.11, "gap_type": "indirect, but nearly direct", "valence_top_at": "Γ", "conduction_bottom_at": "near k = (0.08, 0, 0.02)", "least_direct_gap_eV": 0.13, "least_direct_gap_at": "near k = (0, 0, 0.03)", "band_gap_with_spin_orbit_eV": 0.0}, "structure": {"cell": {"a": 7.587, "c": 4.664}, "sites": [["Yb", "3f", 0.4259, 0, 0], ["Mg", "3g", 0.754, 0, 0.5], ["Sn", "1a", 0, 0, 0], ["Sn", "2d", "1/3", "2/3", 0.5]], "relaxed_in": "r²SCAN", "starting_structure": "a calculated one from the Materials Project"}, "ground_state": {"method": "r²SCAN", "program": "dft", "energy_above_hull_meV_per_atom": 0, "band_gap_eV": 0.0, "band_gap_with_spin_orbit_eV": 0.0, "magnetic_order": "none"}, "notes_on_the_results": {"notes": ["At their nearest, the two edges' k-points lie 0.08 Å⁻¹ apart.", "With the coupling, any gap is under 0.05 eV.", "The remaining notes are on the crystal's structure and ground state.", "Learned potentials relaxed some other structures of this formula and put them higher, and DFT didn't calculate them, so one may still be lower.", "The ground state's bands, in r²SCAN, touch or overlap only slightly, and that functional can close a real gap.", "Spin–orbit coupling takes the ground state's density of states at the Fermi level from 0.16 to 2.01 per eV per atom. So large a change may come from a sharp peak, and is then unreliable."]}, "run_times": {"this_property": ["HSE06 single point with band energies, 8 runs (9 atoms): from 1.8 min (80 k-points, bands at 5 k-points) to 3.6 min (80 k-points, bands at 10 k-points) on 16 vCPUs (AMD EPYC), summing to 20 min.", "HSE06+SOC single point with band energies (9 atoms, 80 k-points, bands at 3 k-points): 7.5 min on 32 vCPUs (AMD EPYC).", "Together these used 9.4 vCPU-hours."]}}